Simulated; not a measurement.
{"formula": "Li3TaO4", "space_group": "C2/c", "property": "refractive index and optical absorption", "method": {"name": "r²SCAN by independent particles, moved to HSE06's gap, without excitons, local fields, phonons or spin–orbit coupling", "program": "dft", "known_error": "In our tests on 54 crystals with direct gaps over 1.2 eV, it missed the refractive index measured below the gap by 3% on average, while Abbe numbers were about a quarter too high, and absorption near the edge was often only half the measured."}, "notes": ["The onsets share the error of HSE06's gap. In our tests on 35 oxides of early transition metals to which it gave over 4 eV, HSE06's gap was always wider than the measured one, mostly an edge of absorption, by 1.0 eV on average.", "Coordinates of k are in the reciprocal axes of the conventional cell.", "The remaining notes are on the crystal's structure and ground state.", "In a wide-gap oxide of Ti, V, Nb, Ta, Mo or W, the gap in r²SCAN is typically 0 to 15% below the measured edge of absorption, by our tests."], "structure": {"cell": {"a": 8.481, "b": 8.495, "c": 9.28, "beta": 117.08}, "sites": [["Li", "8f", 0.0411, 0.1021, 0.1251], ["Li", "8f", 0.1809, 0.3767, 0.3636], ["Li", "8f", 0.1868, 0.1186, 0.8863], ["Ta", "8f", 0.0796, 0.3583, 0.6248], ["O", "8f", 0.0578, 0.3905, 0.1126], ["O", "8f", 0.0605, 0.1373, 0.6178], ["O", "8f", 0.1657, 0.3761, 0.8625], ["O", "8f", 0.1956, 0.1249, 0.3678]], "relaxed_in": "r²SCAN", "starting_structure": "a measured one from the Crystallography Open Database"}, "values": {"refractive_index_at_long_wavelengths": 1.91, "electronic_permittivity": 3.63, "refractive_index_at_589_nm": 1.94, "refractive_index_at_589_nm_by_polarisation": {"at 58° from a": 1.92, "along b": 1.94, "at 31° from c": 1.95}, "birefringence_at_long_wavelengths": 0.033, "birefringence_at_589_nm": 0.034, "abbe_number": 43, "onset_of_direct_absorption_at_1_per_μm_eV": 6.42, "onset_above_band_gap_eV": 0.17, "onset_of_direct_absorption_at_10_per_μm_eV": 6.56, "direct_absorption_at_589_nm_per_μm": 0, "efficiency_of_an_ideal_solar_cell_0.5_μm_thick_by_direct_absorption_percent": 0.0}, "ground_state": {"method": "r²SCAN", "program": "dft", "energy_above_hull_meV_per_atom": 0, "magnetic_order": "none"}, "notes_on_the_results": {"notes": ["Every transition is moved up by 1.10 eV, which makes the least direct gap 6.32 eV, as in HSE06. The band gap in HSE06 is 6.24 eV, and without phonons nothing is absorbed between the two.", "The transition across r²SCAN's least direct gap, at a point near k = (0.05, 0.17, 0), is weak: its Kane energy 2|p|²/m is 0.01 eV, as a mean over polarisations. The first transition at that point whose mean Kane energy is 1 eV or more lies 0.81 eV higher.", "The polarisations' onsets lie close together: their spread, from where one reaches 1 per μm to where all do, is 0.07 eV.", "Up to 13 eV, the mean ε₂, smoothed, has peaks of 7.9 at 7.5 eV and 5.5 at 11.3 eV."]}, "run_times": {"this_property": ["HSE06 single point with band energies (32 atoms, 18 k-points, bands at 3 k-points): 73 s on 16 vCPUs (AMD EPYC).", "r²SCAN single point with independent-particle optics, 2 runs (32 atoms, 75 k-points): 12 s (1 k-point for the optics, 72 empty bands) and 3.5 min (95 empty bands) on 16 vCPUs.", "Together these used 79 vCPU-minutes."]}}